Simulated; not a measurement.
{"material": "amorphous SiO₂/largely crystalline HfO₂ with an oxide layer of Sc, at 3.6×10¹⁴ cations/cm²", "family": "thinner and thicker dipole layers between amorphous silica and largely crystalline hafnia", "design": {"dopant": "Sc", "codopant": null, "share": 50, "cations": 4}, "added_cations_1e14_per_cm2": {"Sc": 3.63}, "method": "Learned potentials made this structure. NEP89 quenched the two films, and PET-MAD relaxed them, and then, with every mass set to 25 u, melted the middle of the stack at 5000 K, held it at 3200 K for 4.5 ps, cooled it to 1400 K in 9 ps and then to 100 K, and relaxed it. r²SCAN at 500 eV (PAW, Γ point, dipole correction) then relaxed it for up to 12 steps, towards 0.12 eV/Å. Atoms tagged 0 stayed where the potentials put them, and those tagged 2 moved as one body. The undoped stacks' and crystalline oxides' values were calculated beforehand in the DFT code, with the same PAW files. A threshold shift is the vacuum step of a blank, which is the same stack with a layer of HfO₂, less this stack's. The blank's layer has as many cations as this one. What HSE06 adds to the blank is taken from a blank with eight. No cell was tested for whether bonds still join the silica to the hafnia.", "check_against_measurements": "At this dose the method failed its check. With La, Al and Y, mean shifts from the blank were 0.165 V off, where predicting no shift gives 0.166, though the three came out in the measured order. From the stack with no layer, which wasn't the check's zero, they were 0.05 V off. The measured values were interpolated or scaled from other doses, and the other elements and quantities are unchecked at this one. Measured with Sc alone, in other stacks: −0.05 V for a whole film of its oxide, with fixed charge taken out (Adachi et al., ECS Transactions 11(4), 157, 2007).", "limits": "There is no silicon channel, gate metal or fixed charge, and the layer was put at the interface by hand. The potentials have no explicit long-range electrostatics. PET-MAD's energies favour large dipoles more than r²SCAN's do, so it probably exaggerates differences between layers. The slab's free faces can set its gap. The melt's height is fixed by an assumed volume for each oxide, which the added thickness mostly repeats.", "note": "This is one small glass. Its step scatters from glass to glass by 0.6 to 1.2 V, depending on the layer, so only the mean of many is a prediction. A state's shares are as the DFT code divides it among the atoms, and another division would give other shares.", "zero_of_the_shifts": "The blank only adds HfO₂ to HfO₂, which should shift nothing, yet its vacuum step lies 0.21 ± 0.05 V from that of the stack with no layer, for an unknown cause. So the zero of these shifts is unsure by about that much, and those from the blank were mostly more negative than the measured ones. This layer's mean shift is negative from the blank and positive from the stack with no layer, so the calculation doesn't show which way it moves a threshold.", "threshold_shift_of_all_cells_V": {"mean": -0.007, "standard_error": 0.067, "cells": 128, "mean_from_the_stack_with_no_layer": 0.206}, "r2SCAN": {"vacuum_step_hafnia_less_silica_eV": -0.135, "slab_gap_eV": 3.899, "highest_filled_state_shares": {"O": 0.95, "Si": 0.0, "Hf": 0.05, "Sc": 0.0}, "lowest_empty_state_shares": {"O": 0.64, "Si": 0.31, "Hf": 0.01, "Sc": 0.04}, "threshold_shift_V": -0.156, "largest_force_left_eV_per_angstrom": 0.12, "dopants": {"Sc": {"effective_coordination_number": 4.08, "oxygen_bond_angstrom": 2.03, "share_of_its_oxygens_on_Si": 0.56, "share_of_its_oxygens_on_Hf": 0.62}}, "Si_O_Si_bridges": 41, "oxygens_on_one_Si": 12, "O_O_bonds": 0}, "structure_from_the_learned_potentials": {"cell_angstrom": [10.5, 10.5, 28.0], "elements": "O O O O Si O O Si O Si O Si O O O O O Si Si O O Si Si Si O Si O O O Si O O O Si Si O O O Si O Si O O Si O Si O O Si O O O O O Si O O O O O O Si O Si Si O O O Si O O Si O O Hf O O O O O Hf O Hf Hf O O O Hf Hf O Hf Hf O O Hf Hf O O O O O O O O O Hf O O Hf Hf O O O O O O O Hf O O O Hf Hf Hf O Hf Hf O O O Hf O O O Hf O O O Hf O Hf O Hf O Sc Sc O O O O O Sc Sc O", "tags": "1110101011001110101010100111111101010000011100000000000110011100111100011122121222121121222221111111221212212122121121211121112222122112211121221111111111", "positions_angstrom": [[2.617, 6.559, 11.42], [7.77, 8.49, 9.686], [9.402, 2.091, 12.308], [5.884, 2.443, 5.744], [9.739, 1.404, 10.859], [0.564, 1.267, 5.659], [6.791, 1.412, 12.379], [8.22, 1.629, 8.544], [8.727, 6.152, 9.796], [2.07, 5.471, 10.384], [4.979, 0.571, 7.51], [3.121, 4.092, 7.927], [7.01, 9.434, 11.873], [3.1, 0.116, 14.773], [2.352, 8.243, 13.498], [8.508, 2.124, 5.504], [0.104, 0.104, 14.584], [9.2, 8.319, 6.121], [0.713, 6.796, 8.076], [8.0, 7.351, 5.515], [5.564, 0.597, 10.246], [5.835, 0.018, 8.762], [8.393, 9.066, 11.084], [1.862, 1.843, 9.021], [3.276, 1.653, 5.875], [5.174, 7.404, 9.035], [8.546, 2.112, 10.012], [3.174, 5.027, 9.26], [9.383, 7.944, 11.662], [2.907, 6.815, 12.99], [7.226, 3.891, 11.794], [0.269, 5.729, 7.09], [7.012, 6.582, 7.792], [8.862, 6.382, 11.463], [3.934, 6.487, 6.414], [0.964, 6.391, 9.606], [9.583, 1.3, 7.741], [5.411, 6.386, 5.72], [4.66, 1.943, 6.694], [0.157, 7.94, 5.472], [6.974, 6.236, 6.191], [4.465, 2.103, 14.26], [3.121, 2.14, 10.032], [7.793, 2.652, 12.568], [1.915, 0.639, 7.93], [9.534, 1.0, 6.137], [1.792, 3.168, 8.059], [2.84, 7.321, 5.555], [8.152, 7.243, 8.753], [7.395, 0.229, 8.356], [2.162, 9.77, 5.669], [4.149, 7.168, 7.856], [7.429, 4.682, 5.873], [3.195, 5.057, 6.639], [1.643, 8.293, 6.052], [4.108, 3.862, 12.149], [5.468, 6.478, 10.221], [9.048, 9.944, 5.87], [7.467, 2.858, 7.786], [9.361, 10.339, 10.893], [1.722, 4.058, 11.146], [6.007, 0.202, 11.76], [4.41, 3.12, 7.783], [1.981, 0.748, 6.284], [2.943, 2.966, 11.456], [0.64, 1.611, 10.102], [5.433, 8.956, 8.921], [2.619, 1.699, 12.482], [7.337, 3.072, 6.178], [9.196, 7.953, 7.724], [1.437, 8.235, 7.649], [3.653, 0.931, 13.479], [7.498, 3.225, 18.89], [0.576, 3.43, 14.409], [2.23, 0.618, 22.1], [0.478, 7.016, 22.524], [4.12, 7.501, 15.74], [2.233, 9.865, 20.516], [5.939, 2.73, 16.672], [5.731, 9.872, 20.512], [9.229, 0.619, 22.098], [5.73, 7.345, 20.713], [0.144, 5.266, 13.953], [5.73, 0.622, 22.097], [2.354, 1.308, 17.522], [7.776, 0.653, 18.384], [5.73, 2.095, 20.707], [6.628, 6.093, 18.779], [7.481, 8.459, 20.996], [7.481, 4.576, 22.469], [5.73, 5.871, 22.101], [0.482, 3.204, 20.998], [3.981, 4.576, 22.473], [4.901, 6.287, 18.174], [8.402, 7.118, 15.607], [1.868, 9.995, 18.374], [10.383, 0.492, 18.089], [3.196, 3.442, 16.18], [0.51, 3.166, 18.811], [2.286, 5.579, 13.874], [0.48, 4.574, 22.469], [9.231, 7.34, 20.703], [4.976, 0.412, 17.439], [7.483, 7.019, 22.523], [7.504, 7.947, 18.875], [7.481, 3.208, 20.995], [2.23, 7.337, 20.71], [9.185, 8.625, 16.595], [3.979, 8.457, 21.0], [9.282, 2.191, 18.293], [7.481, 9.826, 22.471], [0.479, 9.824, 22.467], [8.826, 5.225, 14.877], [2.23, 2.087, 20.708], [3.473, 8.682, 18.79], [2.188, 5.552, 17.631], [3.978, 7.017, 22.528], [6.001, 1.749, 18.444], [9.231, 2.09, 20.708], [9.985, 5.428, 12.109], [4.132, 3.006, 18.878], [3.887, 1.494, 16.24], [3.98, 3.208, 20.998], [2.382, 3.657, 18.082], [5.832, 4.638, 14.422], [3.268, 7.201, 17.453], [2.23, 5.868, 22.101], [5.73, 4.623, 20.514], [3.98, 1.767, 22.524], [3.982, 9.826, 22.473], [7.266, 3.947, 15.682], [7.479, 1.769, 22.522], [9.228, 9.868, 20.513], [7.451, 5.718, 16.973], [9.045, 9.442, 18.354], [9.231, 4.617, 20.512], [0.48, 1.766, 22.527], [1.86, 8.819, 16.7], [1.034, 8.945, 14.898], [4.541, 6.774, 13.077], [9.23, 5.87, 22.095], [6.91, 7.988, 14.788], [0.481, 8.454, 20.995], [2.232, 4.616, 20.517], [9.884, 1.959, 14.679], [3.935, 4.124, 14.365], [8.997, 2.729, 16.443], [0.386, 8.662, 18.934], [4.699, 10.37, 12.711], [7.451, 6.445, 12.195], [7.965, 2.728, 14.175], [5.885, 5.337, 12.085], [5.072, 8.275, 14.331], [10.378, 7.268, 14.671]]}, "structure_after_r2SCAN": {"cell_angstrom": [10.5, 10.5, 28.0], "elements": "O O O O Si O O Si O Si O Si O O O O O Si Si O O Si Si Si O Si O O O Si O O O Si Si O O O Si O Si O O Si O Si O O Si O O O O O Si O O O O O O Si O Si Si O O O Si O O Si O O Hf O O O O O Hf O Hf Hf O O O Hf Hf O Hf Hf O O Hf Hf O O O O O O O O O Hf O O Hf Hf O O O O O O O Hf O O O Hf Hf Hf O Hf Hf O O O Hf O O O Hf O O O Hf O Hf O Hf O Sc Sc O O O O O Sc Sc O", "tags": "1110101011001110101010100111111101010000011100000000000110011100111100011122121222121121222221111111221212212122121121211121112222122112211121221111111111", "positions_angstrom": [[2.75, 6.662, 11.383], [7.76, 8.488, 9.69], [9.52, 2.153, 12.275], [5.884, 2.443, 5.744], [9.763, 1.416, 10.846], [0.564, 1.267, 5.659], [6.96, 1.45, 12.37], [8.22, 1.629, 8.544], [8.791, 6.165, 9.763], [2.167, 5.532, 10.411], [4.979, 0.571, 7.51], [3.121, 4.092, 7.927], [7.024, 9.434, 11.897], [3.212, 0.389, 14.834], [2.535, 8.422, 13.426], [8.508, 2.124, 5.504], [0.321, 0.291, 14.473], [9.2, 8.319, 6.121], [0.745, 6.796, 8.111], [8.0, 7.351, 5.515], [5.623, 0.621, 10.254], [5.835, 0.018, 8.762], [8.407, 9.067, 11.081], [1.862, 1.843, 9.021], [3.276, 1.653, 5.875], [5.176, 7.41, 9.032], [8.575, 2.127, 9.996], [3.209, 5.04, 9.245], [9.472, 7.986, 11.589], [3.125, 7.009, 12.937], [7.386, 3.932, 11.725], [0.314, 5.728, 7.119], [7.012, 6.582, 7.792], [8.967, 6.416, 11.426], [3.934, 6.487, 6.414], [1.03, 6.42, 9.634], [9.583, 1.3, 7.741], [5.411, 6.386, 5.72], [4.66, 1.943, 6.694], [0.157, 7.94, 5.472], [6.974, 6.236, 6.191], [4.692, 2.27, 14.188], [3.138, 2.167, 10.005], [7.93, 2.723, 12.558], [1.915, 0.639, 7.93], [9.534, 1.0, 6.137], [1.792, 3.168, 8.059], [2.84, 7.321, 5.555], [8.152, 7.243, 8.753], [7.395, 0.229, 8.356], [2.162, 9.77, 5.669], [4.149, 7.168, 7.856], [7.429, 4.682, 5.873], [3.195, 5.057, 6.639], [1.643, 8.293, 6.052], [4.266, 3.932, 12.03], [5.542, 6.463, 10.174], [9.048, 9.944, 5.87], [7.467, 2.858, 7.786], [9.327, 10.372, 10.884], [1.829, 4.125, 11.186], [6.105, 0.278, 11.77], [4.41, 3.12, 7.783], [1.981, 0.748, 6.284], [3.062, 3.03, 11.422], [0.665, 1.594, 10.096], [5.406, 8.969, 8.922], [2.779, 1.794, 12.475], [7.337, 3.072, 6.178], [9.196, 7.953, 7.724], [1.437, 8.235, 7.649], [3.806, 1.084, 13.513], [7.863, 3.559, 18.793], [0.82, 3.581, 14.306], [2.621, 1.006, 21.998], [0.868, 7.404, 22.423], [4.594, 7.911, 15.582], [2.624, 10.252, 20.414], [6.235, 2.988, 16.595], [6.122, 10.26, 20.411], [9.62, 1.007, 21.996], [6.121, 7.733, 20.612], [0.404, 5.419, 13.862], [6.121, 1.01, 21.995], [2.719, 1.642, 17.521], [8.149, 0.978, 18.297], [6.121, 2.483, 20.605], [7.018, 6.437, 18.719], [7.872, 8.846, 20.894], [7.872, 4.964, 22.368], [6.121, 6.259, 22.0], [0.872, 3.592, 20.896], [4.372, 4.963, 22.371], [5.33, 6.665, 18.048], [8.856, 7.321, 15.627], [2.264, 10.306, 18.288], [10.743, 0.842, 17.924], [3.509, 3.722, 16.106], [0.868, 3.547, 18.7], [2.555, 5.754, 13.834], [0.871, 4.962, 22.368], [9.622, 7.728, 20.602], [5.307, 0.714, 17.435], [7.874, 7.406, 22.422], [7.926, 8.286, 18.756], [7.872, 3.596, 20.894], [2.621, 7.725, 20.608], [9.7, 8.926, 16.476], [4.37, 8.844, 20.898], [9.654, 2.528, 18.209], [7.871, 10.214, 22.37], [0.87, 10.212, 22.365], [9.107, 5.427, 14.782], [2.621, 2.475, 20.607], [3.87, 9.013, 18.689], [2.645, 5.919, 17.506], [4.369, 7.405, 22.426], [6.375, 2.046, 18.395], [9.622, 2.478, 20.607], [10.134, 5.508, 12.047], [4.515, 3.385, 18.786], [4.216, 1.774, 16.223], [4.37, 3.596, 20.896], [2.757, 4.03, 18.017], [6.06, 4.814, 14.31], [3.707, 7.58, 17.292], [2.621, 6.256, 22.0], [6.12, 5.011, 20.413], [4.37, 2.155, 22.422], [4.372, 10.213, 22.372], [7.543, 4.202, 15.614], [7.87, 2.157, 22.42], [9.619, 10.256, 20.412], [7.82, 5.969, 16.921], [9.444, 9.779, 18.226], [9.622, 5.005, 20.41], [0.871, 2.153, 22.426], [2.235, 9.081, 16.635], [1.292, 9.177, 14.885], [4.756, 6.918, 12.946], [9.621, 6.258, 21.994], [7.456, 8.16, 14.666], [0.872, 8.841, 20.894], [2.623, 5.004, 20.415], [10.104, 2.133, 14.629], [4.149, 4.311, 14.288], [9.278, 3.028, 16.358], [0.762, 9.031, 18.847], [4.836, 10.478, 12.77], [7.553, 6.515, 12.144], [8.141, 2.878, 14.148], [6.024, 5.352, 12.016], [5.636, 8.354, 14.093], [10.746, 7.392, 14.646]]}, "run_times": ["melt and quench of 2 cells with the learned potential PET-MAD, 64 runs (154 atoms): 1,883 to 4,346 s each on 4 vCPUs (AMD EPYC, Intel Xeon).", "r²SCAN relaxation, 128 runs (154 atoms): 101 to 874 s each on 16 vCPUs (AMD EPYC, Intel Xeon).", "HSE06 single point, 4 runs (154 atoms): 328 to 434 s each on 16 vCPUs (AMD EPYC)."]}